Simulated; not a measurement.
{"material": "Hf(0001) on LiNbO₃(11−20) (lithium niobate structure)", "family": "metal films on ceramics with which they would react", "design": {"metal": "Hf(0001)", "substrate": "LiNbO3(11-20)"}, "interface": "Hf(0001) on LiNbO₃(11−20) (lithium niobate structure)", "metal_structure": "hcp", "model": "A clean film on a clean face, at 0 K. It is strained to a common cell with at least six of its atoms to a layer, and never to a smaller one or a multiple of that, even where the two lattices match, so it usually meets the face at many different sites. The work of adhesion is the work to part them, or twice the metal's surface energy if that is less. The contact angle follows from it by the Young–Dupré equation.", "method": "r²SCAN+rVV10 with PAW at 450 eV, in the DFT code. The learned potential PET-MAD searched for the face's reconstruction and the film's placing, and DFT relaxed the lowest that it found, with the ceramic's lower half held and the film's outer layers rigid. There is no dipole correction. Each material's crystal and surface energy, and an insulator's band edges, were calculated once beforehand, and aren't among this design's timed runs.", "check_against_measurements": {"summary": "This method failed its check. On 45 pairs that would react, changes in the work of adhesion were 1.3 J/m² from those of liquid drops, mostly read at second hand, where 0.45 was allowed and predicting none gives 0.94. Under half of the large changes had the right sign. The drops' works were divided by 0.78, for temperature. A real drop lies on the products of its reaction, while this film lies on the unreacted crystal. The angle was not scored, and the height and any barrier are unchecked.", "properties": {}}, "warnings": ["A barrier below about 1 eV may be no barrier at all, since r²SCAN's Fermi level stops near its own conduction edge, which lies up to 0.8 eV below HSE06's.", "There is no Hubbard U, and no spin unless the metal is a magnet, so electrons that pass to the oxide's cations are poorly described."], "caution": "Some of these results are doubtful; see the notes after them.", "work_of_adhesion_J_per_m2": 2.89, "work_to_part_J_per_m2": 2.89, "work_to_part_before_sides_relax_J_per_m2": 6.66, "work_to_part_by_PET_MAD_J_per_m2": 2.6, "given_back_as_sides_relax_J_per_m2": {"film": 0.23, "ceramic": 3.55}, "contact_angle_degrees": 71, "metal_surface_energy_J_per_m2": 2.17, "ceramic_surface_energy_mean_of_both_faces_J_per_m2": 1.41, "first_layer_above_highest_ceramic_atom_angstrom": 1.15, "first_layer_to_nearest_ceramic_atom": {"Hf–O": {"least_angstrom": 2.01, "mean_angstrom": 2.16, "film_atoms": 14, "film_atoms_near_the_least": 14, "near_means_within_angstrom": 0.35}, "Hf–Li": {"least_angstrom": 2.82, "mean_angstrom": 3.25, "film_atoms": 14, "film_atoms_near_the_least": 6, "near_means_within_angstrom": 0.35}, "Hf–Nb": {"least_angstrom": 2.85, "mean_angstrom": 3.07, "film_atoms": 14, "film_atoms_near_the_least": 12, "near_means_within_angstrom": 0.35}}, "in_the_top_angstrom_of_a_cell_of_the_bare_face": "3 O, 2 Li and 2 Nb", "area_angstrom2": 122.6, "film_principal_strains": [0.0472, -0.0482], "angle_as_laid_between_film_shortest_in_plane_bond_and_face_shortest_repeat_degrees": 29.0, "k_mesh": [5, 1, 1], "electron_barrier_with_HSE06_edges_eV": 0.78, "ceramic_HSE06_gap_on_its_mesh_eV": 5.07, "barrier_range_over_the_middle_atoms_eV": 0.92, "barrier_definition": "The bulk's HSE06 conduction edge, lined up on the electrostatic potential at the slab's middle atoms, less the slab's r²SCAN+rVV10 Fermi level. The range is the span of those atoms' line-ups. That span is between single sites of a thin, relaxed slab, and isn't the mean's error. In 173 test designs the innermost atoms alone moved the mean by at most about 0.25 eV.", "bulk_HSE06_and_r2SCAN_edges_seconds_on_16_CPUs": 8, "crystals": ["LiNbO₃ is indexed in R3c, with a = 5.114 Å, c = 13.845 Å, as DFT relaxed it. It started from the Crystallography Open Database's entry 2101175, which PET-MAD relaxed first."], "structure_relaxed_by_PET_MAD": {"cell_angstrom": [[0.515, 5.455, 0.0], [-22.485, 0.0, 0.0], [0.0, 0.0, 29.787]], "elements": ["O", "O", "O", "O", "O", "O", "O", "O", "O", "Li", "Li", "Li", "Li", "Li", "Li", "Nb", "Nb", "Nb", "Nb", "Nb", "Nb", "O", "O", "O", "O", "O", "O", "O", "O", "O", "O", "O", "O", "O", "O", "O", "O", "O", "O", "Li", "Li", "Li", "Li", "Li", "Li", "Nb", "Nb", "Nb", "Nb", "Nb", "Nb", "O", "O", "O", "O", "O", "O", "O", "O", "O", "O", "O", "O", "O", "O", "O", "O", "O", "O", "Li", "Li", "Li", "Li", "Li", "Li", "Nb", "Nb", "Nb", "Nb", "Nb", "Nb", "O", "O", "O", "O", "O", "O", "O", "O", "O", "O", "O", "O", "O", "O", "O", "O", "O", "O", "Li", "Li", "Li", "Li", "Li", "Li", "Nb", "Nb", "Nb", "Nb", "Nb", "Nb", "O", "O", "O", "O", "O", "O", "O", "O", "O", "Hf", "Hf", "Hf", "Hf", "Hf", "Hf", "Hf", "Hf", "Hf", "Hf", "Hf", "Hf", "Hf", "Hf", "Hf", "Hf", "Hf", "Hf", "Hf", "Hf", "Hf", "Hf", "Hf", "Hf", "Hf", "Hf", "Hf", "Hf", "Hf", "Hf", "Hf", "Hf", "Hf", "Hf", "Hf", "Hf", "Hf", "Hf", "Hf", "Hf", "Hf", "Hf", "Hf", "Hf", "Hf", "Hf", "Hf", "Hf", "Hf", "Hf", "Hf", "Hf", "Hf", "Hf", "Hf", "Hf"], "positions_angstrom": [[-4.633, 1.416, 5.5], [-12.128, 1.416, 5.5], [-19.623, 1.416, 5.5], [-1.121, 5.094, 5.59], [-8.616, 5.094, 5.59], [-16.111, 5.094, 5.59], [-6.816, 3.083, 5.725], [-14.311, 3.083, 5.725], [-21.806, 3.083, 5.725], [-7.357, 0.466, 6.167], [-14.852, 0.466, 6.167], [-22.347, 0.466, 6.167], [-3.502, 0.106, 6.216], [-10.997, 0.106, 6.216], [-18.492, 0.106, 6.216], [-1.088, 3.549, 6.498], [-8.583, 3.549, 6.498], [-16.078, 3.549, 6.498], [-5.017, 2.871, 6.416], [-12.512, 2.871, 6.416], [-20.007, 2.871, 6.416], [-3.074, 3.46, 6.51], [-10.569, 3.46, 6.51], [-18.064, 3.46, 6.51], [-5.31, 4.953, 7.259], [-12.805, 4.953, 7.259], [-20.3, 4.953, 7.259], [-0.881, 1.581, 7.388], [-8.376, 1.581, 7.388], [-15.871, 1.581, 7.388], [-0.586, 4.25, 8.132], [-8.082, 4.25, 8.132], [-15.576, 4.25, 8.132], [-5.418, 2.232, 8.112], [-12.914, 2.232, 8.112], [-20.408, 2.232, 8.112], [-3.365, 0.577, 8.302], [-10.86, 0.577, 8.302], [-18.355, 0.577, 8.302], [-3.597, 2.664, 9.195], [-11.092, 2.664, 9.195], [-18.587, 2.664, 9.195], [-7.146, 2.773, 9.07], [-14.641, 2.773, 9.07], [-22.136, 2.773, 9.07], [-5.379, 0.254, 8.887], [-12.874, 0.254, 8.887], [-20.369, 0.254, 8.887], [-1.577, 0.672, 8.903], [-9.072, 0.672, 8.903], [-16.567, 0.672, 8.903], [-7.087, 0.601, 9.646], [-14.582, 0.601, 9.646], [-22.077, 0.601, 9.646], [-1.732, 2.273, 9.888], [-9.227, 2.273, 9.888], [-16.722, 2.273, 9.888], [-4.318, 4.294, 9.973], [-11.813, 4.294, 9.973], [-19.308, 4.294, 9.973], [-4.596, 1.565, 10.544], [-12.064, 1.536, 10.546], [-19.581, 1.573, 10.614], [-1.515, 4.999, 10.688], [-8.963, 5.05, 10.614], [-16.413, 5.062, 10.651], [-6.857, 3.311, 10.916], [-14.291, 3.294, 10.949], [-21.815, 3.274, 10.988], [-7.453, 0.229, 11.576], [-14.967, 0.164, 11.514], [-22.283, 0.134, 11.603], [-3.366, 5.493, 11.525], [-10.736, 5.381, 11.238], [-18.244, 5.355, 11.201], [-1.323, 3.334, 11.516], [-8.756, 3.407, 11.567], [-16.235, 3.343, 11.512], [-5.063, 3.091, 11.541], [-12.502, 3.003, 11.608], [-20.02, 3.06, 11.674], [-3.085, 3.243, 12.221], [-10.622, 3.473, 12.169], [-18.061, 3.34, 12.119], [-5.305, 4.835, 12.561], [-13.024, 4.69, 12.831], [-20.136, 4.946, 12.633], [-0.97, 1.525, 12.742], [-8.237, 1.886, 12.796], [-15.783, 1.802, 12.691], [-0.514, 4.189, 13.168], [-8.266, 4.604, 13.1], [-15.797, 4.442, 13.193], [-5.468, 2.189, 13.194], [-12.672, 1.932, 13.185], [-20.501, 2.178, 13.3], [-3.512, 0.301, 13.498], [-10.804, 0.491, 14.771], [-17.996, 1.307, 14.379], [-3.795, 2.979, 14.012], [-10.902, 2.824, 13.903], [-17.413, 3.192, 13.934], [-7.045, 3.229, 13.845], [-14.303, 3.246, 13.827], [-22.273, 2.57, 13.884], [-5.546, 0.45, 14.204], [-12.834, 0.213, 14.358], [-19.74, 0.44, 14.061], [-1.736, 0.304, 13.978], [-8.738, 0.723, 14.319], [-16.038, 0.608, 14.254], [-6.899, 1.523, 15.371], [-14.705, -0.537, 15.356], [-22.925, 1.124, 15.441], [-1.724, 3.938, 15.565], [-9.478, 2.586, 15.338], [-16.069, 2.594, 15.511], [-4.874, 3.995, 15.428], [-11.677, 3.787, 15.404], [-18.505, 4.294, 14.95], [-22.547, 4.719, 16.731], [-20.629, 7.167, 16.649], [-25.758, 4.939, 16.608], [-23.833, 7.576, 16.724], [-28.98, 4.993, 16.51], [-27.068, 7.691, 16.712], [-32.257, 4.492, 16.36], [-30.187, 7.606, 16.994], [-35.351, 4.412, 17.027], [-33.323, 7.335, 16.519], [-38.482, 4.333, 16.758], [-36.541, 6.951, 16.536], [-41.865, 4.475, 16.736], [-39.786, 7.085, 16.516], [-24.18, 5.608, 19.143], [-22.236, 8.276, 19.144], [-27.468, 5.704, 19.113], [-25.472, 8.401, 19.144], [-30.723, 5.443, 19.093], [-28.563, 8.468, 19.259], [-33.7, 5.61, 19.207], [-32.132, 8.342, 19.172], [-37.108, 5.441, 19.253], [-35.278, 8.002, 19.167], [-40.24, 5.412, 19.164], [-38.373, 8.152, 19.257], [-20.958, 5.487, 19.207], [-41.552, 8.125, 19.166], [-22.493, 4.66, 21.774], [-20.629, 7.387, 21.774], [-25.705, 4.66, 21.774], [-23.842, 7.387, 21.774], [-28.917, 4.66, 21.774], [-27.054, 7.387, 21.774], [-32.129, 4.66, 21.774], [-30.266, 7.387, 21.774], [-35.342, 4.66, 21.774], [-33.478, 7.387, 21.774], [-38.554, 4.66, 21.774], [-36.69, 7.387, 21.774], [-41.766, 4.66, 21.774], [-39.902, 7.387, 21.774], [-24.013, 5.569, 24.287], [-22.15, 8.296, 24.287], [-27.225, 5.569, 24.287], [-25.362, 8.296, 24.287], [-30.438, 5.569, 24.287], [-28.574, 8.296, 24.287], [-33.65, 5.569, 24.287], [-31.786, 8.296, 24.287], [-36.862, 5.569, 24.287], [-34.998, 8.296, 24.287], [-40.074, 5.569, 24.287], [-38.21, 8.296, 24.287], [-20.801, 5.569, 24.287], [-41.422, 8.296, 24.287]]}, "structure_relaxed_by_DFT": {"cell_angstrom": [[0.515, 5.455, 0.0], [-22.485, 0.0, 0.0], [0.0, 0.0, 29.787]], "elements": ["O", "O", "O", "O", "O", "O", "O", "O", "O", "Li", "Li", "Li", "Li", "Li", "Li", "Nb", "Nb", "Nb", "Nb", "Nb", "Nb", "O", "O", "O", "O", "O", "O", "O", "O", "O", "O", "O", "O", "O", "O", "O", "O", "O", "O", "Li", "Li", "Li", "Li", "Li", "Li", "Nb", "Nb", "Nb", "Nb", "Nb", "Nb", "O", "O", "O", "O", "O", "O", "O", "O", "O", "O", "O", "O", "O", "O", "O", "O", "O", "O", "Li", "Li", "Li", "Li", "Li", "Li", "Nb", "Nb", "Nb", "Nb", "Nb", "Nb", "O", "O", "O", "O", "O", "O", "O", "O", "O", "O", "O", "O", "O", "O", "O", "O", "O", "O", "Li", "Li", "Li", "Li", "Li", "Li", "Nb", "Nb", "Nb", "Nb", "Nb", "Nb", "O", "O", "O", "O", "O", "O", "O", "O", "O", "Hf", "Hf", "Hf", "Hf", "Hf", "Hf", "Hf", "Hf", "Hf", "Hf", "Hf", "Hf", "Hf", "Hf", "Hf", "Hf", "Hf", "Hf", "Hf", "Hf", "Hf", "Hf", "Hf", "Hf", "Hf", "Hf", "Hf", "Hf", "Hf", "Hf", "Hf", "Hf", "Hf", "Hf", "Hf", "Hf", "Hf", "Hf", "Hf", "Hf", "Hf", "Hf", "Hf", "Hf", "Hf", "Hf", "Hf", "Hf", "Hf", "Hf", "Hf", "Hf", "Hf", "Hf", "Hf", "Hf"], "positions_angstrom": [[-4.633, 1.416, 5.5], [-12.128, 1.416, 5.5], [-19.623, 1.416, 5.5], [-1.121, 5.094, 5.59], [-8.616, 5.094, 5.59], [-16.111, 5.094, 5.59], [-6.816, 3.083, 5.725], [-14.311, 3.083, 5.725], [-21.806, 3.083, 5.725], [-7.357, 0.466, 6.167], [-14.852, 0.466, 6.167], [-22.347, 0.466, 6.167], [-3.502, 0.106, 6.216], [-10.997, 0.106, 6.216], [-18.492, 0.106, 6.216], [-1.088, 3.549, 6.498], [-8.583, 3.549, 6.498], [-16.078, 3.549, 6.498], [-5.017, 2.871, 6.416], [-12.512, 2.871, 6.416], [-20.007, 2.871, 6.416], [-3.074, 3.46, 6.51], [-10.569, 3.46, 6.51], [-18.064, 3.46, 6.51], [-5.31, 4.953, 7.259], [-12.805, 4.953, 7.259], [-20.3, 4.953, 7.259], [-0.881, 1.581, 7.388], [-8.376, 1.581, 7.388], [-15.871, 1.581, 7.388], [-0.586, 4.25, 8.132], [-8.082, 4.25, 8.132], [-15.576, 4.25, 8.132], [-5.418, 2.232, 8.112], [-12.914, 2.232, 8.112], [-20.408, 2.232, 8.112], [-3.365, 0.577, 8.302], [-10.86, 0.577, 8.302], [-18.355, 0.577, 8.302], [-3.597, 2.664, 9.195], [-11.092, 2.664, 9.195], [-18.587, 2.664, 9.195], [-7.146, 2.773, 9.07], [-14.641, 2.773, 9.07], [-22.136, 2.773, 9.07], [-5.379, 0.254, 8.887], [-12.874, 0.254, 8.887], [-20.369, 0.254, 8.887], [-1.577, 0.672, 8.903], [-9.072, 0.672, 8.903], [-16.567, 0.672, 8.903], [-7.087, 0.601, 9.646], [-14.582, 0.601, 9.646], [-22.077, 0.601, 9.646], [-1.732, 2.273, 9.888], [-9.227, 2.273, 9.888], [-16.722, 2.273, 9.888], [-4.318, 4.294, 9.973], [-11.813, 4.294, 9.973], [-19.308, 4.294, 9.973], [-4.618, 1.562, 10.525], [-12.092, 1.535, 10.534], [-19.582, 1.568, 10.59], [-1.486, 5.006, 10.647], [-8.958, 5.057, 10.59], [-16.413, 5.056, 10.605], [-6.861, 3.29, 10.853], [-14.28, 3.339, 10.899], [-21.802, 3.249, 10.983], [-7.448, 0.251, 11.566], [-14.938, 0.153, 11.505], [-22.335, 0.127, 11.634], [-3.38, 5.468, 11.489], [-10.737, 5.392, 11.227], [-18.235, 5.372, 11.209], [-1.317, 3.33, 11.536], [-8.74, 3.419, 11.592], [-16.221, 3.336, 11.522], [-5.096, 3.084, 11.558], [-12.52, 3.015, 11.621], [-20.024, 3.048, 11.69], [-3.104, 3.284, 12.18], [-10.622, 3.467, 12.16], [-18.054, 3.35, 12.125], [-5.338, 4.855, 12.488], [-13.007, 4.74, 12.789], [-20.133, 4.922, 12.599], [-1.015, 1.583, 12.733], [-8.258, 1.825, 12.722], [-15.758, 1.758, 12.613], [-0.502, 4.246, 13.126], [-8.221, 4.564, 13.074], [-15.764, 4.417, 13.16], [-5.476, 2.214, 13.209], [-12.691, 1.957, 13.186], [-20.491, 2.14, 13.306], [-3.553, 0.29, 13.456], [-10.775, 0.486, 14.681], [-17.98, 1.286, 14.315], [-3.733, 3.016, 13.993], [-10.876, 2.788, 13.906], [-17.401, 3.158, 13.948], [-7.054, 3.248, 13.943], [-14.316, 3.211, 13.914], [-22.291, 2.607, 13.884], [-5.574, 0.419, 14.177], [-12.786, 0.205, 14.342], [-19.713, 0.404, 14.02], [-1.79, 0.337, 13.978], [-8.724, 0.733, 14.298], [-15.999, 0.59, 14.216], [-6.927, 1.507, 15.312], [-14.699, -0.548, 15.321], [-22.906, 1.076, 15.406], [-1.664, 3.98, 15.482], [-9.46, 2.563, 15.321], [-16.022, 2.566, 15.415], [-4.858, 3.992, 15.347], [-11.662, 3.787, 15.33], [-18.392, 4.332, 14.982], [-22.507, 4.674, 16.7], [-20.636, 7.163, 16.613], [-25.726, 4.914, 16.541], [-23.812, 7.569, 16.666], [-28.932, 5.002, 16.514], [-27.033, 7.711, 16.614], [-32.227, 4.483, 16.299], [-30.159, 7.602, 16.976], [-35.303, 4.437, 16.985], [-33.313, 7.334, 16.531], [-38.455, 4.309, 16.687], [-36.537, 6.94, 16.547], [-41.816, 4.5, 16.75], [-39.794, 7.091, 16.483], [-24.171, 5.61, 19.083], [-22.218, 8.288, 19.094], [-27.429, 5.751, 19.092], [-25.472, 8.451, 19.079], [-30.696, 5.472, 19.09], [-28.54, 8.504, 19.203], [-33.653, 5.641, 19.147], [-32.139, 8.377, 19.131], [-37.067, 5.433, 19.195], [-35.293, 8.0, 19.096], [-40.178, 5.454, 19.09], [-38.433, 8.094, 19.144], [-20.968, 5.525, 19.153], [-41.576, 8.089, 19.08], [-22.458, 4.669, 21.707], [-20.594, 7.396, 21.707], [-25.67, 4.669, 21.707], [-23.807, 7.396, 21.707], [-28.882, 4.669, 21.707], [-27.019, 7.396, 21.707], [-32.094, 4.669, 21.707], [-30.231, 7.396, 21.707], [-35.307, 4.669, 21.707], [-33.443, 7.396, 21.707], [-38.519, 4.669, 21.707], [-36.655, 7.396, 21.707], [-41.731, 4.669, 21.707], [-39.867, 7.396, 21.707], [-23.978, 5.578, 24.22], [-22.115, 8.306, 24.22], [-27.19, 5.578, 24.22], [-25.327, 8.306, 24.22], [-30.403, 5.578, 24.22], [-28.539, 8.306, 24.22], [-33.615, 5.578, 24.22], [-31.751, 8.306, 24.22], [-36.827, 5.578, 24.22], [-34.963, 8.306, 24.22], [-40.039, 5.578, 24.22], [-38.175, 8.306, 24.22], [-20.766, 5.578, 24.22], [-41.388, 8.306, 24.22]]}, "notes_on_the_results": {"warnings": ["This interface has reacted: the film has pulled 1 O out of place, breaking each one's shortest bond to the ceramic. So these works are not those of an intact interface.", "The ceramic's top, from which the height is taken, is at its highest O, and 0.43 Å above the bare face's. Of the atoms in its outer 1 Å, 10 of 11 O have risen by 0.27 to 0.64 Å, 3 of 5 Nb have risen by 0.19 to 0.27 Å, 1 of 5 Nb has sunk by 0.11 Å and 6 of 6 Li have sunk by 0.35 to 0.49 Å. The rest have kept their heights within 0.1 Å.", "The ceramic itself would cleave for less than the work of adhesion, at 2.82 J/m².", "By PET-MAD's energies of known phases, these two would react, by 0.58 eV an atom. This is their contact before any new phase has grown."]}, "run_times": ["search of a film's placings with PET-MAD (176 atoms): 402 s on 16 vCPUs (AMD EPYC).", "r²SCAN+rVV10 relaxation of a slab, 6 runs (56 to 176 atoms): 108 to 1,959 s each on 16 vCPUs (Intel Xeon).", "r²SCAN+rVV10 levels of a slab (176 atoms): 164 s on 16 vCPUs (Intel Xeon)."]}